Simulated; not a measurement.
{"subject": "Diffusion of Br along the Σ11 (113)[1-10] symmetric tilt boundary of Cu (fcc)", "series": ["Solutes and the host's own atoms diffusing along the Σ11 (113)[1-10] symmetric tilt boundary of Cu (fcc), in which the moving element changes", "Diffusion of Br along grain boundaries of Cu (fcc), in which the boundary changes", "Diffusion of Br along the Σ11 (113)[1-10] symmetric tilt boundary of metals, in which the host changes"], "method": "Plane-wave PAW r²SCAN, at a cutoff of 450 eV, with no spin–orbit coupling, zero-point energy, tunnelling or entropy. The periodic cell has 176 sites and one defect, 9.8 Å from its images. Its size is fixed, as are the atoms at its second boundary, 12.0 Å away. The perfect crystal's cell has 108 sites, and meshes that are about as dense. A learned potential proposed the defect's forms and the hops between them, some of several atoms at once, within about 4.5 Å of the boundary. An optimiser of ours then relaxed on r²SCAN's forces the forms that might be lowest, and the forms and saddles of the lowest routes, aiming at 0.03 eV/Å, on 4 k-points and with a Gaussian smearing of 0.25 eV. Those runs had no spin. Hops in which atoms pass from site to site in a ring round the cell were left out. Each relaxed hop was traced from end to end, in steps that move no atom by more than about 1 Å, so a short one may have no points but its ends and its top. No frequencies were calculated. Each energy is a single point on 30 k-points, with a search for lower electronic states, extrapolated from a smearing of 0.15 eV. There the program solves a few k-points and interpolates to the rest, and the search's trials take a coarser mesh. The other methods are such single points on r²SCAN's deciding structures, on 30 k-points, scaled to their own volume of Cu: PBEsol (360 eV, lengths × 0.9964) and RPBE (360 eV, lengths × 1.0269). Lengths, charges and moments are r²SCAN's. A route is a chain of hops that carries Br on without end, at least partly along the named direction, and its migration barrier is its highest point over that defect's lowest form. A guest and its vacancy or extra atom travel together, within about half the cell's width, so routes on which they part are left out. Each activation energy counts from the lowest state in its own cell, so where the boundary binds the mover it can have a higher one than the crystal and still carry more. An activation energy adds the cost of forming that defect from the lowest state of Br in the same cell, with the host's atoms taken from or given to the perfect crystal.", "known_errors": "In random cases without a gap, a second search, twice as hard and on another potential, changed the easiest direction's value by 0.03 eV on average (2% of the mean value), and by over 0.1 eV in 4 of 32, and the other direction's by 0.02 eV on average (1% of the mean value), and by over 0.1 eV in 3 of 32. In tests, mostly of metals' grain boundaries, a new search in a cell of about twice the area changed the easiest direction's value by 0.15 eV on average (8% of the mean value), and by over 0.1 eV in 7 of 12, and the other direction's by 0.13 eV on average (6% of the mean value), and by over 0.1 eV in 3 of 11. One ordered boundary or interface at 0 K isn't a real one, which is more disordered and has many routes.", "lab_check": "This sort missed its lab check, of activation energies in metals. Differences between guests in one metal were off by 0.41 eV, or 148% of their measured size. Differences between metals' self-diffusion were off by 0.50 eV, or 54% of their measured size. Most guests' measurements are of the triple product, which includes segregation, and were compared with the route's top over the guest in the perfect crystal. The median of three of our higher-energy boundaries stood for a polycrystal. Each was taken in its easiest direction, though a real polycrystal needs the harder ones too.", "clean_boundary": {"method": "r²SCAN", "crystal": "fcc", "sigma": 11, "disorientation_deg": 50.48, "energy_J_m2": 0.348, "excess_volume_A": 0.14, "work_of_separation_J_m2": 3.36, "roomiest_hole_radius_A": 1.92, "roomiest_hole_radius_in_the_bulk_A": 1.79, "repeat_in_coincidence_cells": 1, "found_by": "A search of 2,376 trials on interatomic potentials, ranked by the learned PET-MAD, varied the grains' slide, the boundary's number of atoms and its repeat, at the crystal's composition. r²SCAN relaxed the lowest candidates, and this is the lowest of those that ended soundly, or the simplest that ties with it."}, "in_the_perfect_crystal": [{"defect": "Br on a site", "searched": {"PET-MAD": {"starts": 5, "forms": 1}, "r²SCAN": {"forms": 1}}, "forms": [{"form": "A", "Br": {"neighbours_A": {"Cu": [2.64, 2.64, 2.64, 2.64, 2.64, 2.64, 2.64, 2.64, 2.64, 2.64, 2.64, 2.64]}, "next_atom_beyond_those_A": 3.6, "Voronoi_volume_A3": 13.0, "from_the_nearest_Cu_site_A": 0.0, "Bader_charge_e": -0.46}, "over_the_lowest_form_eV": {"r²SCAN": 0.0}}], "lowest_form_over_the_lowest_state_of_Br_here_eV": {"r²SCAN": 0.0, "PBEsol": 0.0, "RPBE": 0.0}}, {"defect": "Br in place of Cu, with one Cu vacancy", "searched": {"PET-MAD": {"starts": 20, "forms": 5, "paths": 9}, "r²SCAN": {"forms": 2, "paths": 2, "further_tops_looked_at": 1}}, "forms": [{"form": "A", "Br": {"neighbours_A": {"Cu": [2.43, 2.43, 2.43, 2.44, 2.69, 2.7]}, "next_atom_beyond_those_A": 3.02, "Voronoi_volume_A3": 15.3, "from_the_nearest_Cu_site_A": 0.75, "Bader_charge_e": -0.44}, "emptiest_Cu_site_before_it_was_emptied": {"neighbours_A": {"Cu": [2.53, 2.53, 2.53, 2.53, 2.53, 2.53, 2.53, 2.53, 2.53, 2.53, 2.53, 2.53]}, "next_atom_beyond_those_A": 3.58, "Voronoi_volume_A3": 11.4}, "nearest_atom_to_that_site_now_A": 1.78, "Br_to_that_A": 1.78, "over_the_lowest_form_eV": {"r²SCAN": 0.0}}, {"form": "B", "Br": {"neighbours_A": {"Cu": [2.63, 2.63, 2.63, 2.63, 2.63, 2.63, 2.63, 2.64, 2.64, 2.64, 2.66, 2.66]}, "next_atom_beyond_those_A": 3.58, "Voronoi_volume_A3": 13.0, "from_the_nearest_Cu_site_A": 0.01, "Bader_charge_e": -0.46}, "emptiest_Cu_site_before_it_was_emptied": {"neighbours_A": {"Cu": [2.53, 2.53, 2.53, 2.53, 2.53, 2.53, 2.53, 2.53, 2.53, 2.53, 2.53, 2.53]}, "next_atom_beyond_those_A": 3.58, "Voronoi_volume_A3": 11.4}, "nearest_atom_to_that_site_now_A": 2.41, "Br_to_that_A": 4.37, "over_the_lowest_form_eV": {"r²SCAN": 0.77}}], "lowest_form_over_the_lowest_state_of_Br_here_eV": {"r²SCAN": 0.37, "PBEsol": 0.56, "RPBE": 0.32}, "main_hops": [{"hop": 1, "between_forms": ["A", "A"], "atoms_that_move_A": [["Br", 1.03]], "Br_at_the_top": {"neighbours_A": {"Cu": [2.4, 2.4, 2.4, 2.41]}, "next_atom_beyond_those_A": 2.84, "Voronoi_volume_A3": 15.7, "Bader_charge_e": -0.44}, "top_over_its_two_ends_eV": {"r²SCAN": [0.02, 0.02]}, "top_over_the_lowest_form_eV": {"r²SCAN": 0.02}}, {"hop": 2, "between_forms": ["A", "B"], "atoms_that_move_A": [["Cu", 2.42]], "Cu_at_the_top": {"neighbours_A": {"Cu": [2.32, 2.34, 2.36, 2.38]}, "next_atom_beyond_those_A": 2.63, "Voronoi_volume_A3": 14.4, "Bader_charge_e": 0.08}, "top_over_its_two_ends_eV": {"r²SCAN": [1.07, 0.3]}, "top_over_the_lowest_form_eV": {"r²SCAN": 1.07}}], "lowest_route_in_any_direction": {"hops_in_a_repeat": 7, "repeat_A": 2.53, "highest_hop": 2, "migration_barrier_eV": {"r²SCAN": 1.07, "PBEsol": 1.03, "RPBE": 0.93}}}, {"defect": "Br as an interstitial, or on a site beside an interstitial Cu atom", "not_calculated": "The learned potential put this defect's forms, and any routes that it found, over 1 eV above another's."}], "at_the_boundary": [{"defect": "Br on a site", "searched": {"PET-MAD": {"starts": 21, "forms": 5}, "r²SCAN": {"forms": 2}}, "forms": [{"form": "A", "Br": {"height_A": 1.11, "neighbours_A": {"Cu": [2.43, 2.59, 2.6, 2.63, 2.64, 2.65, 2.67, 2.67, 2.68, 2.76, 2.77]}, "next_atom_beyond_those_A": 3.45, "Voronoi_volume_A3": 13.6, "from_the_nearest_Cu_site_A": 0.12, "Bader_charge_e": -0.46}, "over_the_lowest_form_eV": {"r²SCAN": 0.0}}, {"form": "B", "Br": {"height_A": 0.0, "neighbours_A": {"Cu": [2.6, 2.6, 2.63, 2.64, 2.67, 2.67, 2.67, 2.67, 2.76, 2.76, 2.77, 2.77]}, "next_atom_beyond_those_A": 3.56, "Voronoi_volume_A3": 13.8, "from_the_nearest_Cu_site_A": 0.1, "Bader_charge_e": -0.45}, "over_the_lowest_form_eV": {"r²SCAN": 0.03}}], "lowest_form_over_the_lowest_state_of_Br_here_eV": {"r²SCAN": 0.01, "PBEsol": 0.0, "RPBE": 0.04}}, {"defect": "Br in place of Cu, with one Cu vacancy", "searched": {"PET-MAD": {"starts": 142, "forms": 100, "paths": 218}, "r²SCAN": {"forms": 7, "paths": 9, "further_tops_looked_at": 8}}, "forms": [{"form": "A", "Br": {"height_A": 0.03, "neighbours_A": {"Cu": [2.46, 2.52, 2.53]}, "next_atom_beyond_those_A": 2.8, "Voronoi_volume_A3": 16.7, "from_the_nearest_Cu_site_A": 1.17, "Bader_charge_e": -0.43}, "emptiest_Cu_site_before_it_was_emptied": {"height_A": 1.19, "neighbours_A": {"Cu": [2.39, 2.49, 2.51, 2.51, 2.51, 2.51, 2.53, 2.53, 2.57, 2.59, 2.59]}, "next_atom_beyond_those_A": 3.48, "Voronoi_volume_A3": 11.8}, "nearest_atom_to_that_site_now_A": 1.22, "Br_to_that_A": 1.22, "over_the_lowest_form_eV": {"r²SCAN": 0.0}}, {"form": "B", "Br": {"height_A": 0.91, "neighbours_A": {"Cu": [2.43, 2.48, 2.5, 2.5, 2.54, 2.79, 2.8, 2.99, 3.0]}, "next_atom_beyond_those_A": 3.4, "Voronoi_volume_A3": 15.7, "from_the_nearest_Cu_site_A": 1.28, "Bader_charge_e": -0.46}, "emptiest_Cu_site_before_it_was_emptied": {"height_A": 1.19, "neighbours_A": {"Cu": [2.39, 2.49, 2.51, 2.51, 2.51, 2.51, 2.53, 2.53, 2.57, 2.59, 2.59]}, "next_atom_beyond_those_A": 3.48, "Voronoi_volume_A3": 11.8}, "nearest_atom_to_that_site_now_A": 1.32, "Br_to_that_A": 1.32, "over_the_lowest_form_eV": {"r²SCAN": 0.13}}, {"form": "C", "Br": {"height_A": 1.11, "neighbours_A": {"Cu": [2.42, 2.58, 2.6, 2.63, 2.64, 2.66, 2.67, 2.69, 2.69, 2.75, 2.86]}, "next_atom_beyond_those_A": 3.43, "Voronoi_volume_A3": 13.7, "from_the_nearest_Cu_site_A": 0.12, "Bader_charge_e": -0.46}, "emptiest_Cu_site_before_it_was_emptied": {"height_A": 0.0, "neighbours_A": {"Cu": [2.53, 2.53, 2.57, 2.57, 2.57, 2.57, 2.57, 2.57, 2.59, 2.59, 2.59, 2.59]}, "next_atom_beyond_those_A": 3.6, "Voronoi_volume_A3": 12.1}, "nearest_atom_to_that_site_now_A": 2.31, "Br_to_that_A": 4.45, "over_the_lowest_form_eV": {"r²SCAN": 1.3}}], "lowest_form_over_the_lowest_state_of_Br_here_eV": {"r²SCAN": 0.0, "PBEsol": 0.13, "RPBE": 0.0}, "main_hops": [{"hop": 1, "between_forms": ["A", "B"], "atoms_that_move_A": [["Cu", 2.65], ["Cu", 2.41], ["Br", 1.55]], "Br_at_the_top": {"height_A": 0.98, "neighbours_A": {"Cu": [2.38, 2.56, 2.61, 2.61, 2.65, 2.67, 2.73, 2.74, 2.74, 2.78, 2.82]}, "next_atom_beyond_those_A": 3.28, "Voronoi_volume_A3": 13.8, "Bader_charge_e": -0.46}, "top_over_its_two_ends_eV": {"r²SCAN": [1.17, 1.04]}, "top_over_the_lowest_form_eV": {"r²SCAN": 1.17}}, {"hop": 2, "between_forms": ["C", "one that isn't listed"], "atoms_that_move_A": [["Cu", 2.35], ["Br", 2.01]], "Br_at_the_top": {"height_A": 1.08, "neighbours_A": {"Cu": [2.41, 2.6, 2.64, 2.65, 2.67, 2.67, 2.68, 2.69, 2.7, 2.73]}, "next_atom_beyond_those_A": 3.07, "Voronoi_volume_A3": 14.0, "Bader_charge_e": -0.46}, "top_over_the_lowest_form_eV": {"r²SCAN": 1.34}}, {"hop": 3, "between_forms": ["one that isn't listed", "one that isn't listed"], "atoms_that_move_A": [["Cu", 2.69]], "Cu_at_the_top": {"height_A": 1.71, "neighbours_A": {"Cu": [2.27, 2.4, 2.42, 2.54, 2.57], "Br": [2.36]}, "next_atom_beyond_those_A": 3.02, "Voronoi_volume_A3": 14.6, "Bader_charge_e": 0.14}, "top_over_the_lowest_form_eV": {"r²SCAN": 1.37}}, {"hop": 4, "between_forms": ["one that isn't listed", "one that isn't listed"], "atoms_that_move_A": [["Cu", 3.01], ["Br", 1.71]], "Br_at_the_top": {"height_A": 1.65, "neighbours_A": {"Cu": [2.35, 2.48, 2.49, 2.57, 2.6, 2.74, 2.87, 2.95, 2.99]}, "next_atom_beyond_those_A": 3.13, "Voronoi_volume_A3": 15.0, "Bader_charge_e": -0.45}, "top_over_the_lowest_form_eV": {"r²SCAN": 1.37}}, {"hop": 5, "between_forms": ["B", "C"], "atoms_that_move_A": [["Cu", 2.58], ["Br", 1.32]], "Br_at_the_top": {"height_A": 1.0, "neighbours_A": {"Cu": [2.46, 2.48, 2.54, 2.55, 2.59, 2.73, 2.74, 2.85, 2.95, 3.05, 3.08]}, "next_atom_beyond_those_A": 3.1, "Voronoi_volume_A3": 14.1, "Bader_charge_e": -0.45}, "top_over_its_two_ends_eV": {"r²SCAN": [1.25, 0.08]}, "top_over_the_lowest_form_eV": {"r²SCAN": 1.38}}], "lowest_route_along_[1-10]": {"hops_in_a_repeat": 2, "repeat_A": {"[1-10]": 2.53, "[33-2]": 0.0}, "highest_hop": 1, "migration_barrier_eV": {"r²SCAN": 1.17, "PBEsol": 1.12, "RPBE": 1.02}}, "lowest_route_along_[33-2]": {"hops_in_a_repeat": 5, "repeat_A": {"[1-10]": 1.26, "[33-2]": 4.19}, "highest_hop": 5, "migration_barrier_eV": {"r²SCAN": 1.38, "PBEsol": 1.47, "RPBE": 1.21}}}, {"defect": "Br as an interstitial, or on a site beside an interstitial Cu atom", "not_calculated": "The learned potential put this defect's forms, and any routes that it found, over 1 eV above another's."}], "result": {"in the perfect crystal": {"carried_in_r²SCAN_by": "Br in place of Cu, with one Cu vacancy", "activation_energy_eV": {"r²SCAN": 1.44, "PBEsol": 1.59, "RPBE": 1.25}}, "along [1-10]": {"carried_in_r²SCAN_by": "Br in place of Cu, with one Cu vacancy", "activation_energy_eV": {"r²SCAN": 1.17, "PBEsol": 1.25, "RPBE": 1.02}}, "along [33-2]": {"carried_in_r²SCAN_by": "Br in place of Cu, with one Cu vacancy", "activation_energy_eV": {"r²SCAN": 1.38, "PBEsol": 1.6, "RPBE": 1.21}}, "segregation_energy_eV_negative_if_bound": {"r²SCAN": -0.51, "PBEsol": -0.46, "RPBE": -0.44}, "easiest_top_over_the_lowest_state_in_the_perfect_crystal_eV": {"r²SCAN": 0.66, "PBEsol": 0.8, "RPBE": 0.57}, "easiest_direction_less_the_perfect_crystal_eV": {"r²SCAN": -0.27, "PBEsol": -0.34, "RPBE": -0.23}, "agreement": "The methods agree on the sign. In r²SCAN, PBEsol and RPBE the activation energy is lower along the boundary. They span 0.11 eV, or 32% of the largest.", "with_the_segregation_energy_counted": {"about": "That difference plus the segregation energy is the change in the activation energy of the flux of Br, while it's dilute and in equilibrium with the perfect crystal. A strongly bound one soon fills its sites, and then gains less.", "easiest_direction_less_the_perfect_crystal_eV": {"r²SCAN": -0.79, "PBEsol": -0.79, "RPBE": -0.67}, "agreement": "The methods agree on the sign. In r²SCAN, PBEsol and RPBE that flux has a lower activation energy along the boundary. They span 0.12 eV, or 15% of the largest."}, "log10_rates": {"about": "The common logarithm of (kT/h) exp(−E/kT), per second, with that activation energy as E. The prefactor is assumed, and entropies and correlation are left out, so it may be off by a few powers of ten.", "at_100_C": {"easiest direction": {"r²SCAN": -2.9, "PBEsol": -4.0, "RPBE": -0.9, "spread": 3.1}, "perfect crystal": {"r²SCAN": -6.6, "PBEsol": -8.6, "RPBE": -4.0, "spread": 4.6}}, "at_400_C": {"easiest direction": {"r²SCAN": 4.4, "PBEsol": 3.8, "RPBE": 5.5, "spread": 1.7}, "perfect crystal": {"r²SCAN": 2.4, "PBEsol": 1.2, "RPBE": 3.8, "spread": 2.6}}}}, "structures": {"of": "Br in place of Cu, with one Cu vacancy, at the boundary, relaxed in r²SCAN", "cell_A": [[5.0567, -8.3857, 0.0], [5.0567, 8.3857, 0.0], [0.0, 0.0, 24.0057]], "boundary_at_z_A": 12.0, "symbols": "Cu Cu Cu Cu Cu Cu Cu Cu Cu Cu Cu Cu Cu Cu Cu Cu Cu Cu Cu Cu Cu Cu Cu Cu Cu Cu Cu Cu Cu Cu Cu Cu Cu Cu Cu Cu Cu Cu Cu Cu Cu Cu Cu Cu Cu Cu Cu Cu Cu Cu Cu Cu Cu Cu Cu Cu Cu Cu Cu Cu Cu Cu Cu Cu Cu Cu Cu Cu Cu Cu Cu Cu Cu Cu Cu Cu Cu Cu Cu Cu Cu Cu Cu Cu Cu Cu Cu Cu Cu Cu Cu Cu Cu Cu Cu Cu Cu Cu Cu Cu Cu Cu Cu Cu Cu Cu Cu Cu Cu Cu Cu Cu Cu Cu Cu Cu Cu Cu Cu Cu Cu Cu Cu Cu Cu Cu Cu Cu Cu Cu Cu Cu Cu Cu Cu Cu Cu Cu Cu Cu Cu Cu Cu Cu Cu Cu Cu Cu Cu Cu Cu Cu Cu Cu Cu Cu Cu Cu Cu Cu Cu Cu Cu Cu Cu Cu Cu Cu Cu Cu Cu Cu Cu Cu Br", "lowest_form_A": [[3.16, 2.12, 0.0], [1.9, 0.2, 1.2], [1.9, 0.2, 22.81], [5.69, 2.12, 0.0], [4.42, 0.2, 1.2], [4.42, 0.2, 22.81], [6.95, 6.31, 0.0], [5.69, 4.39, 1.2], [5.69, 4.39, 22.81], [6.95, -2.08, 0.0], [5.69, -4.0, 1.2], [5.69, -4.0, 22.81], [8.22, 2.12, 0.0], [6.95, 0.2, 1.2], [6.95, 0.2, 22.81], [9.48, 6.31, 0.0], [8.22, 4.39, 1.2], [8.22, 4.39, 22.81], [9.48, -2.08, 0.0], [8.22, -4.0, 1.2], [8.22, -4.0, 22.81], [10.75, 2.12, 0.0], [9.48, 0.2, 1.2], [9.48, 0.2, 22.81], [1.9, 2.47, 2.2], [0.64, 0.57, 3.32], [3.16, 2.86, 4.37], [1.9, 0.96, 5.47], [1.91, 3.25, 6.54], [0.65, 1.35, 7.62], [3.17, 3.63, 8.68], [1.91, 1.72, 9.78], [0.57, 1.92, 12.0], [1.92, 1.72, 14.22], [3.18, 3.63, 15.33], [0.65, 1.35, 16.38], [1.91, 3.25, 17.47], [1.9, 0.96, 18.54], [3.16, 2.86, 19.63], [0.64, 0.57, 20.68], [1.9, 2.47, 21.8], [4.42, 2.47, 2.2], [3.16, 0.57, 3.32], [5.7, 2.85, 4.37], [4.43, 0.96, 5.47], [4.44, 3.24, 6.52], [3.17, 1.35, 7.62], [5.7, 3.62, 8.66], [4.43, 1.72, 9.77], [4.48, 3.99, 10.78], [3.26, 1.89, 12.0], [4.48, 3.98, 13.21], [4.44, 1.72, 14.23], [5.7, 3.62, 15.34], [3.17, 1.35, 16.38], [4.44, 3.24, 17.49], [4.43, 0.96, 18.54], [5.7, 2.85, 19.64], [3.16, 0.57, 20.68], [4.42, 2.47, 21.8], [5.69, 6.66, 2.2], [4.43, 4.76, 3.32], [6.96, 7.05, 4.37], [5.69, 5.15, 5.47], [5.7, 7.43, 6.52], [4.43, 5.53, 7.62], [6.97, 7.8, 8.66], [5.7, 5.91, 9.79], [5.72, 8.17, 10.79], [4.46, 6.29, 12.0], [5.72, 8.17, 13.22], [5.7, 5.9, 14.22], [6.97, 7.8, 15.35], [4.43, 5.53, 16.38], [5.7, 7.43, 17.48], [5.69, 5.15, 18.54], [6.96, 7.04, 19.64], [4.43, 4.76, 20.68], [5.69, 6.66, 21.8], [5.69, -1.72, 2.2], [4.43, -3.62, 3.32], [6.96, -1.34, 4.37], [5.7, -3.24, 5.47], [5.7, -0.95, 6.52], [4.44, -2.86, 7.62], [6.97, -0.57, 8.68], [5.7, -2.46, 9.79], [5.68, -0.17, 10.79], [4.42, -2.09, 12.0], [5.68, -0.17, 13.21], [5.69, -2.46, 14.22], [6.97, -0.57, 15.33], [4.44, -2.86, 16.38], [5.7, -0.96, 17.48], [5.7, -3.24, 18.54], [6.96, -1.34, 19.64], [4.43, -3.62, 20.68], [5.69, -1.72, 21.8], [6.95, 2.47, 2.2], [5.69, 0.57, 3.32], [8.22, 2.85, 4.37], [6.96, 0.95, 5.46], [6.96, 3.24, 6.52], [5.7, 1.33, 7.62], [8.23, 3.62, 8.66], [6.97, 1.72, 9.78], [6.96, 4.0, 10.8], [5.73, 2.08, 12.0], [6.97, 3.99, 13.2], [6.97, 1.72, 14.22], [8.23, 3.62, 15.34], [5.71, 1.33, 16.39], [6.96, 3.24, 17.48], [6.96, 0.95, 18.55], [8.22, 2.85, 19.64], [5.69, 0.57, 20.68], [6.95, 2.47, 21.81], [8.22, 6.66, 2.2], [6.96, 4.76, 3.33], [9.49, 7.05, 4.37], [8.23, 5.15, 5.47], [8.23, 7.43, 6.52], [6.97, 5.53, 7.62], [9.49, 7.82, 8.66], [8.23, 5.91, 9.79], [8.22, 8.16, 10.79], [6.97, 6.25, 12.0], [8.22, 8.16, 13.22], [8.23, 5.91, 14.22], [9.49, 7.82, 15.35], [6.97, 5.53, 16.39], [8.23, 7.43, 17.48], [8.23, 5.15, 18.54], [9.49, 7.05, 19.64], [6.96, 4.76, 20.68], [8.22, 6.66, 21.8], [8.22, -1.72, 2.2], [6.96, -3.62, 3.32], [9.49, -1.34, 4.37], [8.22, -3.24, 5.47], [8.22, -0.95, 6.52], [6.97, -2.85, 7.64], [9.5, -0.57, 8.66], [8.24, -2.46, 9.79], [8.26, -0.17, 10.79], [6.97, -1.89, 12.0], [8.26, -0.17, 13.21], [8.24, -2.46, 14.21], [9.5, -0.57, 15.35], [6.97, -2.86, 16.37], [8.22, -0.95, 17.48], [8.22, -3.24, 18.54], [9.49, -1.34, 19.64], [6.96, -3.62, 20.68], [8.22, -1.72, 21.8], [9.48, 2.47, 2.2], [8.22, 0.57, 3.32], [10.75, 2.86, 4.37], [9.49, 0.96, 5.47], [9.49, 3.24, 6.52], [8.23, 1.34, 7.62], [10.76, 3.63, 8.69], [9.5, 1.73, 9.77], [9.45, 3.99, 10.79], [8.22, 2.09, 12.0], [9.45, 3.99, 13.22], [9.51, 1.72, 14.23], [10.77, 3.63, 15.32], [8.23, 1.33, 16.39], [9.49, 3.24, 17.49], [9.49, 0.95, 18.54], [10.75, 2.86, 19.63], [8.22, 0.57, 20.68], [9.48, 2.47, 21.8], [1.95, 4.04, 12.03]], "top_of_the_easiest_route_A": [[3.16, 2.12, 0.0], [1.9, 0.2, 1.2], [1.9, 0.2, 22.81], [5.69, 2.12, 0.0], [4.42, 0.2, 1.2], [4.42, 0.2, 22.81], [6.95, 6.31, 0.0], [5.69, 4.39, 1.2], [5.69, 4.39, 22.81], [6.95, -2.08, 0.0], [5.69, -4.0, 1.2], [5.69, -4.0, 22.81], [8.22, 2.12, 0.0], [6.95, 0.2, 1.2], [6.95, 0.2, 22.81], [9.48, 6.31, 0.0], [8.22, 4.39, 1.2], [8.22, 4.39, 22.81], [9.48, -2.08, 0.0], [8.22, -4.0, 1.2], [8.22, -4.0, 22.81], [10.75, 2.12, 0.0], [9.48, 0.2, 1.2], [9.48, 0.2, 22.81], [1.9, 2.47, 2.2], [0.63, 0.57, 3.32], [3.16, 2.86, 4.37], [1.9, 0.95, 5.46], [1.91, 3.24, 6.53], [0.63, 1.33, 7.61], [3.2, 3.61, 8.67], [1.9, 1.63, 9.75], [0.59, 1.92, 12.05], [1.95, 1.74, 14.2], [3.24, 3.64, 15.45], [0.68, 1.36, 16.38], [1.91, 3.25, 17.5], [1.92, 0.96, 18.55], [3.18, 2.86, 19.65], [0.64, 0.57, 20.68], [1.9, 2.47, 21.81], [4.42, 2.47, 2.2], [3.16, 0.57, 3.32], [5.69, 2.85, 4.37], [4.43, 0.95, 5.47], [4.43, 3.24, 6.52], [3.17, 1.33, 7.62], [5.68, 3.62, 8.7], [4.45, 1.71, 9.8], [4.54, 3.97, 11.0], [3.26, 1.83, 11.99], [2.74, 3.91, 13.22], [4.44, 1.82, 14.18], [5.72, 3.64, 15.34], [3.19, 1.34, 16.39], [4.47, 3.24, 17.52], [4.44, 0.95, 18.55], [5.71, 2.85, 19.65], [3.17, 0.57, 20.69], [4.43, 2.47, 21.81], [5.69, 6.66, 2.2], [4.42, 4.76, 3.32], [6.95, 7.04, 4.36], [5.69, 5.14, 5.46], [5.69, 7.43, 6.51], [4.43, 5.53, 7.62], [6.95, 7.77, 8.65], [5.69, 5.88, 9.82], [5.7, 8.14, 10.81], [4.45, 6.27, 12.06], [5.74, 8.15, 13.24], [5.71, 5.89, 14.23], [6.99, 7.81, 15.36], [4.47, 5.55, 16.42], [5.72, 7.44, 17.5], [5.72, 5.15, 18.56], [6.97, 7.05, 19.64], [4.43, 4.77, 20.69], [5.7, 6.67, 21.81], [5.69, -1.72, 2.2], [4.42, -3.62, 3.32], [6.95, -1.34, 4.37], [5.69, -3.24, 5.46], [5.7, -0.95, 6.52], [4.42, -2.86, 7.61], [6.96, -0.57, 8.68], [5.64, -2.41, 9.76], [5.69, -0.2, 10.82], [4.43, -2.1, 12.02], [5.69, -0.18, 13.23], [5.75, -2.5, 14.2], [6.97, -0.56, 15.36], [4.47, -2.86, 16.37], [5.71, -0.95, 17.48], [5.71, -3.23, 18.54], [6.97, -1.34, 19.64], [4.43, -3.62, 20.68], [5.7, -1.72, 21.81], [6.95, 2.47, 2.2], [5.69, 0.57, 3.32], [8.21, 2.85, 4.36], [6.95, 0.95, 5.46], [6.94, 3.24, 6.52], [5.7, 1.34, 7.63], [8.2, 3.61, 8.65], [6.97, 1.71, 9.79], [6.96, 3.97, 10.81], [5.74, 2.04, 12.02], [6.9, 3.98, 13.2], [6.97, 1.73, 14.23], [8.25, 3.62, 15.33], [5.7, 1.36, 16.37], [6.98, 3.24, 17.49], [6.97, 0.96, 18.53], [8.24, 2.86, 19.63], [5.7, 0.57, 20.68], [6.96, 2.47, 21.8], [8.22, 6.66, 2.2], [6.95, 4.76, 3.32], [9.48, 7.04, 4.37], [8.22, 5.15, 5.46], [8.22, 7.43, 6.52], [6.94, 5.52, 7.61], [9.48, 7.82, 8.65], [8.2, 5.89, 9.78], [8.22, 8.11, 10.79], [6.97, 6.22, 12.02], [8.24, 8.15, 13.23], [8.24, 5.89, 14.21], [9.51, 7.82, 15.34], [6.99, 5.53, 16.39], [8.25, 7.43, 17.49], [8.24, 5.15, 18.54], [9.5, 7.05, 19.64], [6.97, 4.77, 20.69], [8.22, 6.67, 21.81], [8.21, -1.72, 2.2], [6.95, -3.62, 3.32], [9.48, -1.34, 4.36], [8.22, -3.24, 5.46], [8.22, -0.95, 6.52], [6.96, -2.85, 7.62], [9.49, -0.58, 8.66], [8.28, -2.44, 9.79], [8.24, -0.19, 10.82], [7.0, -1.96, 12.09], [8.27, -0.17, 13.23], [8.28, -2.41, 14.29], [9.53, -0.55, 15.37], [6.98, -2.84, 16.4], [8.24, -0.95, 17.49], [8.24, -3.23, 18.55], [9.5, -1.34, 19.64], [6.96, -3.62, 20.68], [8.22, -1.72, 21.8], [9.48, 2.47, 2.2], [8.22, 0.57, 3.32], [10.75, 2.85, 4.37], [9.48, 0.95, 5.46], [9.47, 3.23, 6.5], [8.22, 1.33, 7.61], [10.71, 3.6, 8.6], [9.48, 1.7, 9.79], [9.37, 3.98, 10.79], [8.23, 2.08, 12.02], [9.47, 3.98, 13.21], [9.52, 1.72, 14.24], [10.83, 3.63, 15.27], [8.24, 1.35, 16.39], [9.52, 3.25, 17.46], [9.5, 0.96, 18.54], [10.76, 2.86, 19.64], [8.23, 0.57, 20.68], [9.49, 2.47, 21.8], [1.8, 4.05, 11.03]]}, "run_times": ["search for forms and paths on the learned potential PET-MAD, 16 runs (107 to 176 atoms): 2 to 3,303 s each on 8 vCPUs (AMD EPYC, Intel Xeon).", "search for forms and paths on the learned potential PET-MAD, 3 runs (175 to 177 atoms): 31 to 3,098 s each on 16 vCPUs (AMD EPYC, Intel Xeon).", "force constants on the learned potential PET-MAD, from which DFT's optimiser starts, 8 runs (175 to 176 atoms): 72 to 382 s each on 8 vCPUs (AMD EPYC, Intel Xeon).", "r²SCAN relaxations of forms, paths and saddles in the DFT code, 11 runs (175 to 176 atoms): 10 to 91 s each on one H100.", "r²SCAN single point, with a search for lower electronic states, in the DFT code, 15 runs (107 to 176 atoms): 32 to 65 s each on one H100.", "PBEsol stresses of the perfect crystal, for its lattice, in the DFT code (1 atoms): 4 s on 16 vCPUs (AMD EPYC).", "PBEsol single point, with a search for lower electronic states, in the DFT code, 6 runs (175 to 176 atoms): 25 to 29 s each on one H100.", "RPBE stresses of the perfect crystal, for its lattice, in the DFT code (1 atoms): 5 s on 16 vCPUs (AMD EPYC).", "RPBE single point, with a search for lower electronic states, in the DFT code, 6 runs (175 to 176 atoms): 26 to 34 s each on one H100.", "r²SCAN single point, with a search for lower electronic states, in the DFT code, 2 runs (108 to 176 atoms): 371 to 789 s each on 16 vCPUs (AMD EPYC).", "PBEsol single point, with a search for lower electronic states, in the DFT code (176 atoms): 521 s on 16 vCPUs (AMD EPYC).", "RPBE single point, with a search for lower electronic states, in the DFT code (176 atoms): 469 s on 16 vCPUs (AMD EPYC).", "r²SCAN relaxations of forms, paths and saddles in the DFT code, 5 runs (107 to 108 atoms): 136 to 491 s each on 8 vCPUs (AMD EPYC 9755).", "PBEsol single point, with a search for lower electronic states, in the DFT code, 4 runs (107 to 108 atoms): 311 to 722 s each on 8 vCPUs (AMD EPYC, AMD EPYC 9755).", "RPBE single point, with a search for lower electronic states, in the DFT code, 4 runs (107 to 108 atoms): 339 to 756 s each on 8 vCPUs (AMD EPYC, AMD EPYC 9755)."]}